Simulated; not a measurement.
{"material": "amorphous SiO₂/largely crystalline HfO₂ with an oxide layer of W", "family": "dipole layers between amorphous silica and largely crystalline hafnia", "design": {"dopant": "W", "codopant": null, "share": 50}, "added_cations_1e14_per_cm2": {"W": 7.26}, "method": "Learned potentials made this structure. NEP89 quenched the two films, and PET-MAD relaxed them, and then, with every mass set to 25 u, melted the middle of the stack at 5000 K, held it at 3200 K for 4.5 ps, cooled it to 1400 K in 9 ps and then to 100 K, and relaxed it. r²SCAN at 500 eV (PAW, Γ point, dipole correction) then relaxed it for up to 12 steps, towards 0.12 eV/Å. Atoms tagged 0 stayed where the potentials put them, and those tagged 2 moved as one body. The undoped stacks' and crystalline oxides' values were calculated beforehand in the DFT code, with the same PAW files. A threshold shift is the vacuum step of a blank, which is the same stack with a layer of HfO₂, less this stack's.", "check_against_measurements": "This method missed its check: for six elements, differences between mean shifts were 0.32 V off, where 0.25 was allowed and predicting no change gives 0.44. That supports a large change's direction, and not its size. The other quantities are unchecked. No measured shift was compared for W.", "limits": "There is no silicon channel, gate metal or fixed charge, and the layer was put at the interface by hand. The potentials have no explicit long-range electrostatics. PET-MAD's energies favour large dipoles more than r²SCAN's do, so it probably exaggerates differences between layers. The slab's free faces can set its gap. The melt's height is fixed by an assumed volume for each oxide, which the added thickness mostly repeats.", "note": "This is one small glass. Its step scatters from glass to glass by 0.6 to 1.2 V, depending on the layer, so only the mean of many is a prediction. A state's shares are as the DFT code divides it among the atoms, and another division would give other shares.", "zero_of_the_shifts": "The blank only adds HfO₂ to HfO₂, which should shift nothing, yet its vacuum step lies 0.26 ± 0.05 V from that of the stack with no layer, for an unknown cause. So the zero of these shifts is unsure by about that much, and those from the blank were mostly more negative than the measured ones. This layer's mean shift is negative from the blank and positive from the stack with no layer, so the calculation doesn't show which way it moves a threshold.", "threshold_shift_of_all_cells_V": {"mean": -0.239, "standard_error": 0.08, "cells": 127, "mean_from_the_stack_with_no_layer": 0.022}, "r2SCAN": {"vacuum_step_hafnia_less_silica_eV": -0.082, "slab_gap_eV": 2.962, "highest_filled_state_shares": {"O": 0.94, "Si": 0.0, "Hf": 0.05, "W": 0.0}, "lowest_empty_state_shares": {"O": 0.39, "Si": 0.0, "Hf": 0.05, "W": 0.56}, "threshold_shift_V": -1.563, "largest_force_left_eV_per_angstrom": 0.801, "dopants": {"W": {"effective_coordination_number": 4.25, "oxygen_bond_angstrom": 1.811, "share_of_its_oxygens_on_Si": 0.06, "share_of_its_oxygens_on_Hf": 0.74}}, "Si_O_Si_bridges": 47, "oxygens_on_one_Si": 2, "O_O_bonds": 0}, "structure_from_the_learned_potentials": {"cell_angstrom": [10.5, 10.5, 31.0], "elements": "O O O O O O Si Si Si O O O Si O Si Si Si Si O O O O O Si O O O Si O O Si O O O Si O O O Si O O Si O O O O O Si Si O Si O O O O O Si O O Si O Si O Si Si Si O O Si O O O O Hf Hf O Hf Hf O O Hf O O O Hf O O O O O O O Hf O Hf O O O O O Hf Hf O O O Hf Hf Hf O Hf O Hf O O O Hf O Hf O O O O O Hf O O O O O Hf O O Hf O Hf O O O Hf O O Hf Hf O O W O O O O W O W O O O O O O W O O W O O O O W O W O O W O O O", "tags": "11001100000011010001100001110101101101101100000100001011100001010101011112222112122221212122212121222122211211112112121221211112221211111111221211111111111111111111111111111111", "positions_angstrom": [[0.874, 5.424, 12.165], [3.124, 5.499, 10.735], [2.245, 6.961, 6.049], [9.739, 0.756, 5.262], [0.637, 1.167, 11.151], [7.312, 10.085, 10.009], [4.377, 3.445, 6.83], [8.325, 4.834, 6.611], [2.793, 5.748, 6.978], [3.972, 4.904, 6.198], [1.731, 2.239, 8.901], [9.006, 8.667, 5.59], [4.981, 0.31, 12.102], [4.125, 9.537, 12.636], [6.05, 4.673, 8.839], [7.95, 0.329, 11.301], [5.438, 9.182, 6.667], [8.047, 7.608, 6.387], [8.058, 1.578, 7.033], [2.538, 2.772, 11.294], [3.626, 8.0, 10.53], [2.16, 9.079, 7.8], [0.265, 2.458, 6.839], [9.608, 6.411, 8.622], [4.755, 3.789, 8.391], [6.982, 3.958, 9.98], [2.842, 7.085, 12.819], [0.357, 10.096, 11.317], [3.973, 8.956, 5.992], [8.866, 4.332, 11.908], [6.451, 1.424, 6.911], [8.297, 1.878, 10.973], [3.207, 4.383, 13.105], [10.213, 9.863, 7.47], [10.179, 4.926, 11.182], [0.244, 3.692, 10.312], [1.187, 9.284, 5.392], [5.474, 6.037, 9.571], [3.119, 2.788, 12.774], [9.506, 5.06, 7.724], [9.609, 6.081, 10.198], [2.504, 5.593, 12.233], [5.422, 9.258, 8.31], [1.712, 4.614, 7.449], [3.032, 2.526, 6.717], [6.487, 8.022, 6.26], [5.645, 2.652, 6.199], [3.923, 6.548, 9.781], [9.346, 2.083, 6.173], [3.34, 6.514, 8.29], [2.411, 8.58, 6.264], [6.914, 4.845, 7.458], [6.646, 0.392, 12.359], [8.411, 7.38, 7.996], [0.375, 9.428, 9.884], [9.29, 10.06, 11.852], [1.251, 2.447, 10.401], [0.404, 7.352, 8.393], [8.251, 6.157, 5.674], [1.647, 2.975, 7.472], [6.047, 0.08, 6.107], [3.024, 8.491, 11.996], [5.942, 1.275, 8.444], [7.714, 3.368, 11.298], [10.173, 9.781, 5.849], [5.868, 10.428, 9.316], [8.738, 3.546, 5.689], [4.81, 0.249, 10.498], [0.667, 8.96, 8.414], [6.706, 3.176, 12.549], [1.583, 9.307, 12.072], [4.428, 1.78, 12.662], [0.192, 5.8, 21.078], [1.981, 4.422, 24.205], [8.978, 4.416, 24.211], [0.229, 0.28, 23.914], [0.235, 7.005, 25.306], [0.02, 3.138, 21.51], [8.584, 7.026, 21.59], [7.232, 5.531, 23.926], [7.217, 8.615, 21.46], [7.232, 0.282, 23.92], [5.484, 5.862, 25.738], [0.214, 3.002, 23.722], [3.731, 1.752, 25.306], [7.569, 3.014, 20.126], [1.979, 0.612, 25.723], [5.39, 9.246, 22.112], [5.478, 3.05, 25.691], [5.326, 3.309, 14.957], [1.99, 8.305, 25.67], [3.748, 8.254, 23.718], [0.226, 1.754, 25.305], [1.173, 3.966, 19.538], [3.739, 7.007, 25.306], [9.273, 1.589, 21.905], [8.985, 8.303, 25.683], [2.004, 0.859, 18.091], [1.985, 5.866, 25.729], [1.973, 3.052, 25.672], [5.485, 9.667, 24.202], [0.113, 7.926, 21.625], [8.981, 0.607, 25.731], [3.734, 0.282, 23.912], [5.489, 8.304, 25.681], [7.136, 2.023, 21.807], [4.755, 10.196, 16.086], [5.484, 4.416, 24.214], [9.357, 3.386, 17.772], [3.514, 8.586, 21.591], [0.085, 1.753, 19.849], [4.238, 3.673, 16.756], [5.476, 0.607, 25.729], [2.158, 7.034, 21.555], [3.922, 5.135, 18.106], [7.228, 1.753, 25.313], [4.732, 10.395, 18.125], [8.98, 9.666, 24.204], [6.229, 4.982, 19.358], [8.988, 5.86, 25.735], [3.739, 3.003, 23.725], [8.032, 8.899, 19.461], [3.736, 5.529, 23.921], [9.317, 0.154, 20.356], [3.65, 2.522, 19.668], [5.752, 4.312, 22.063], [0.384, 1.499, 16.228], [8.972, 3.05, 25.689], [7.227, 3.0, 23.728], [1.983, 9.671, 24.198], [9.091, 9.413, 22.113], [0.231, 5.528, 23.92], [4.044, 3.335, 21.604], [8.183, 0.727, 18.36], [7.509, 2.67, 18.19], [1.823, 9.408, 22.2], [7.302, 0.216, 20.97], [6.178, 6.927, 20.74], [0.599, 2.655, 18.099], [6.686, 6.691, 14.865], [0.229, 8.253, 23.72], [7.237, 7.007, 25.313], [7.589, 5.372, 20.917], [7.238, 8.252, 23.723], [9.646, 9.52, 16.947], [5.283, 6.862, 15.823], [6.697, 9.613, 16.524], [0.11, 9.157, 20.115], [2.569, 10.245, 15.532], [3.253, 10.349, 20.433], [3.51, 0.842, 19.051], [7.826, 2.19, 15.062], [4.883, 6.195, 19.272], [5.609, 2.661, 17.723], [8.898, 4.205, 22.079], [1.621, 6.614, 18.85], [10.163, 5.597, 16.568], [3.887, 1.611, 16.282], [7.34, 4.577, 16.891], [8.114, 9.307, 17.648], [4.401, 8.354, 15.325], [2.196, 3.188, 16.748], [1.773, 5.63, 20.223], [5.556, 7.051, 17.631], [2.176, 2.126, 13.941], [4.038, 7.762, 19.755], [5.622, 0.59, 14.562], [6.4, 2.205, 14.128], [8.133, 7.384, 17.278], [8.696, 5.639, 17.456], [3.705, 5.226, 20.548], [8.81, 5.54, 19.269], [2.061, 1.446, 15.671], [5.18, 1.745, 21.714], [4.233, 5.46, 15.582], [1.972, 3.825, 22.026]]}, "structure_after_r2SCAN": {"cell_angstrom": [10.5, 10.5, 31.0], "elements": "O O O O O O Si Si Si O O O Si O Si Si Si Si O O O O O Si O O O Si O O Si O O O Si O O O Si O O Si O O O O O Si Si O Si O O O O O Si O O Si O Si O Si Si Si O O Si O O O O Hf Hf O Hf Hf O O Hf O O O Hf O O O O O O O Hf O Hf O O O O O Hf Hf O O O Hf Hf Hf O Hf O Hf O O O Hf O Hf O O O O O Hf O O O O O Hf O O Hf O Hf O O O Hf O O Hf Hf O O W O O O O W O W O O O O O O W O O W O O O O W O W O O W O O O", "tags": "11001100000011010001100001110101101101101100000100001011100001010101011112222112122221212122212121222122211211112112121221211112221211111111221211111111111111111111111111111111", "positions_angstrom": [[0.863, 5.366, 12.154], [3.129, 5.464, 10.742], [2.245, 6.961, 6.049], [9.739, 0.756, 5.262], [0.599, 1.125, 11.106], [7.28, 10.083, 10.024], [4.377, 3.445, 6.83], [8.325, 4.834, 6.611], [2.793, 5.748, 6.978], [3.972, 4.904, 6.198], [1.731, 2.239, 8.901], [9.006, 8.667, 5.59], [4.936, 0.3, 12.128], [4.087, 9.504, 12.644], [6.05, 4.673, 8.839], [7.865, 0.272, 11.382], [5.438, 9.182, 6.667], [8.047, 7.608, 6.387], [8.058, 1.578, 7.033], [2.493, 2.729, 11.365], [3.609, 7.98, 10.532], [2.16, 9.079, 7.8], [0.265, 2.458, 6.839], [9.608, 6.411, 8.622], [4.755, 3.789, 8.391], [6.979, 3.934, 9.957], [2.809, 7.055, 12.812], [0.305, 10.064, 11.318], [3.973, 8.956, 5.992], [8.815, 4.308, 11.896], [6.451, 1.424, 6.911], [8.188, 1.837, 11.082], [3.196, 4.363, 13.141], [10.213, 9.863, 7.47], [10.15, 4.88, 11.182], [0.21, 3.642, 10.314], [1.187, 9.284, 5.392], [5.47, 6.035, 9.57], [3.05, 2.746, 12.862], [9.506, 5.06, 7.724], [9.617, 6.052, 10.191], [2.495, 5.554, 12.238], [5.422, 9.258, 8.31], [1.712, 4.614, 7.449], [3.032, 2.526, 6.717], [6.487, 8.022, 6.26], [5.645, 2.652, 6.199], [3.913, 6.528, 9.792], [9.346, 2.083, 6.173], [3.34, 6.514, 8.29], [2.411, 8.58, 6.264], [6.914, 4.845, 7.458], [6.566, 0.222, 12.415], [8.411, 7.38, 7.996], [0.314, 9.393, 9.881], [9.249, 10.033, 11.874], [1.244, 2.416, 10.412], [0.404, 7.352, 8.393], [8.251, 6.157, 5.674], [1.647, 2.975, 7.472], [6.047, 0.08, 6.107], [2.99, 8.465, 12.0], [5.942, 1.275, 8.444], [7.633, 3.35, 11.322], [10.173, 9.781, 5.849], [5.841, 10.437, 9.334], [8.738, 3.546, 5.689], [4.781, 0.299, 10.511], [0.667, 8.96, 8.414], [6.531, 3.228, 12.511], [1.545, 9.275, 12.052], [4.319, 1.683, 12.834], [0.162, 5.817, 21.618], [1.97, 4.539, 24.854], [8.967, 4.533, 24.86], [0.218, 0.398, 24.562], [0.223, 7.123, 25.955], [-0.023, 3.244, 22.177], [8.544, 7.098, 22.217], [7.221, 5.648, 24.575], [7.194, 8.708, 22.081], [7.221, 0.399, 24.569], [5.472, 5.979, 26.386], [0.202, 3.12, 24.371], [3.719, 1.87, 25.955], [7.54, 3.169, 20.878], [1.968, 0.73, 26.372], [5.382, 9.28, 22.739], [5.466, 3.167, 26.339], [5.835, 3.854, 15.264], [1.978, 8.423, 26.318], [3.737, 8.372, 24.366], [0.214, 1.871, 25.954], [1.232, 4.086, 19.902], [3.728, 7.125, 25.954], [9.302, 1.673, 22.639], [8.973, 8.42, 26.332], [1.835, 1.009, 18.854], [1.974, 5.983, 26.378], [1.961, 3.17, 26.321], [5.473, 9.785, 24.85], [0.08, 7.899, 22.298], [8.969, 0.725, 26.38], [3.722, 0.399, 24.56], [5.478, 8.421, 26.33], [7.165, 2.078, 22.502], [4.902, 10.702, 16.348], [5.472, 4.534, 24.863], [9.196, 3.099, 18.346], [3.477, 8.648, 22.215], [-0.013, 1.917, 20.492], [4.374, 4.037, 16.914], [5.464, 0.724, 26.378], [2.114, 7.095, 22.145], [4.017, 5.34, 18.456], [7.217, 1.871, 25.962], [4.535, 10.932, 18.32], [8.968, 9.784, 24.853], [6.154, 4.972, 19.961], [8.976, 5.977, 26.384], [3.727, 3.12, 24.374], [8.017, 9.211, 20.086], [3.725, 5.647, 24.57], [9.428, 0.2, 21.132], [3.741, 2.588, 20.304], [5.697, 4.559, 22.698], [0.52, 1.817, 16.581], [8.96, 3.168, 26.338], [7.215, 3.118, 24.377], [1.971, 9.789, 24.846], [9.11, 9.466, 22.776], [0.219, 5.646, 24.569], [4.045, 3.486, 22.22], [7.418, 1.061, 18.911], [7.331, 3.273, 18.88], [1.869, 9.561, 22.818], [7.362, 0.307, 21.669], [6.219, 7.073, 21.166], [0.534, 2.691, 18.621], [6.959, 7.23, 15.478], [0.217, 8.37, 24.369], [7.225, 7.125, 25.961], [7.47, 5.429, 21.602], [7.227, 8.369, 24.372], [9.516, 10.337, 17.968], [5.521, 7.435, 16.368], [6.587, 9.724, 17.04], [0.122, 9.15, 20.808], [2.67, 10.631, 16.084], [3.452, 10.304, 20.895], [3.422, 0.972, 19.613], [8.289, 2.682, 14.732], [4.873, 6.32, 19.743], [5.614, 3.017, 17.936], [8.884, 4.331, 22.748], [1.592, 6.747, 19.42], [10.254, 5.712, 17.441], [4.059, 2.145, 15.956], [7.454, 5.017, 17.488], [7.914, 9.901, 18.384], [4.529, 8.818, 15.704], [2.38, 3.278, 17.195], [1.749, 5.689, 20.733], [5.665, 7.304, 18.238], [2.028, 2.224, 14.04], [3.966, 7.776, 20.336], [6.114, 0.998, 14.911], [6.649, 2.63, 14.31], [8.377, 7.852, 17.912], [8.744, 6.106, 18.132], [3.67, 5.283, 20.991], [8.664, 5.559, 19.874], [2.142, 1.821, 15.888], [5.203, 1.929, 22.433], [4.544, 5.985, 16.011], [1.962, 3.912, 22.59]]}, "run_times": ["melt and quench of 2 cells with the learned potential PET-MAD, 64 runs (176 atoms): 2,266 to 5,828 s each on 4 vCPUs (AMD EPYC, Intel Xeon).", "r²SCAN relaxation, 126 runs (176 atoms): 113 to 816 s each on 16 vCPUs (AMD EPYC, Intel Xeon).", "HSE06 single point, 4 runs (176 atoms): 574 to 992 s each on 16 vCPUs (AMD EPYC, Intel Xeon).", "r²SCAN relaxation (176 atoms): 554 s on 16 vCPUs (AMD EPYC)."]}